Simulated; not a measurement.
{"formula": "Nb2V4Co3N3", "space_group": "C2/c", "property": "electric field gradients and quadrupole couplings", "method": {"name": "r²SCAN", "program": "dft", "known_error": "In our tests on 74 crystals, none a known magnet or with a U, 83 quadrupole couplings lay typically 10% from the measured ones, but small ones can be far off, and in four salts with nearly degenerate d orbitals Fe's Mössbauer splittings were mostly 1.6 to 3 times too large."}, "notes": ["The gradients are for atoms at rest. Vzz is the tensor's principal value of largest size. A coupling is the size of eQVzz/h, for the isotope's tabulated quadrupole moment Q (Stone, IAEA, INDC(NDS)-0833, 2021). A site's number counts its element's sites in the structure's order.", "The gradients are those of the magnetic state, whose order, uneven filling of the orbitals or slight distortion can give a site a gradient or an asymmetry that the structure's symmetry forbids. Where it makes a site's atoms differ, the largest is given. An NQR line leaves out the hyperfine field of that order, which would split it.", "The remaining notes are on the crystal's structure and ground state.", "r²SCAN can give a metal moments that are too large, or that the real one lacks, and can choose the wrong order.", "r²SCAN puts the magnetic metals Cr, Fe and Co too low in energy beside many of their compounds, so this crystal's energy above the hull may be too high."], "values": {"sites": {"Nb": {"Vzz_1e21_V_per_m2": 2.47, "asymmetry": 0.37, "Vzz_axis": "at 58° to its shortest bond (to N)", "isotope": "93Nb", "quadrupole_coupling_size_MHz": 19.1, "highest_NQR_line_MHz": 3.16}, "V1": {"Vzz_1e21_V_per_m2": -2.01, "asymmetry": 0.51, "isotope": "51V", "quadrupole_coupling_size_MHz": 2.53, "highest_NQR_line_MHz": 0.527}, "V2": {"Vzz_1e21_V_per_m2": -2.0, "asymmetry": 0.48, "isotope": "51V", "quadrupole_coupling_size_MHz": 2.51, "highest_NQR_line_MHz": 0.525}, "Co1": {"Vzz_1e21_V_per_m2": 3.81, "asymmetry": 0.48, "isotope": "59Co", "quadrupole_coupling_size_MHz": 38.7, "highest_NQR_line_MHz": 8.09}, "Co2": {"Vzz_1e21_V_per_m2": 3.84, "asymmetry": 0.5, "isotope": "59Co", "quadrupole_coupling_size_MHz": 39.0, "highest_NQR_line_MHz": 8.13}, "N1": {"Vzz_1e21_V_per_m2": 2.03, "asymmetry": 0.02, "isotope": "14N", "quadrupole_coupling_size_MHz": 1.0, "highest_NQR_line_MHz": 0.759}, "N2": {"Vzz_1e21_V_per_m2": -1.17, "asymmetry": 0.39, "isotope": "14N", "quadrupole_coupling_size_MHz": 0.577, "highest_NQR_line_MHz": 0.489}}}, "structure": {"cell": {"a": 8.649, "b": 4.974, "c": 12.746, "beta": 103.24}, "sites": [["Nb", "8f", 0.0387, 0.0828, 0.8735], ["V", "8f", 0.1107, 0.4084, 0.0846], ["V", "8f", 0.2254, 0.4182, 0.4153], ["Co", "4e", 0, 0.4052, 0.25], ["Co", "8f", 0.2446, 0.3298, 0.749], ["N", "4c", 0.25, 0.25, 0], ["N", "8f", 0.0811, 0.2432, 0.5001]], "relaxed_in": "r²SCAN", "starting_structure": "a calculated one from the Open Quantum Materials Database"}, "ground_state": {"method": "r²SCAN", "program": "dft", "energy_above_hull_meV_per_atom": 78, "magnetic_order": "ferromagnetic"}, "notes_on_the_results": {"notes": ["By Löwdin's projections, Nb's d orbitals hold 4.25 electrons, and dxy + dx²−y² − (dxz + dyz)/2 − dz² is +0.11, with z along the axis of Vzz. These counts move charge from anions to cations, so they compare only between sites with like neighbours, and to about 0.03 electron. A positive imbalance makes Vzz more positive, but uneven p orbitals, which aren't counted, often outweigh it.", "At V1, V2, Co1, Co2, N1 and N2, a coarser mesh of k-points may change the gradient by up to a quarter, or by 0.04 × 10²¹ V/m² where it is small."]}, "run_times": {"this_property": ["r²SCAN single point with electric field gradients, 2 runs (24 atoms, spin-polarised): 3.4 min (405 k-points) and 8.1 min (735 k-points) on 16 vCPUs (Intel Xeon).", "r²SCAN single point (24 atoms, 400 k-points, spin-polarised): 5.1 min on 16 vCPUs (Intel Xeon).", "Together these used 4.4 vCPU-hours."]}}